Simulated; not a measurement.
{"formula": "Sc6SiP2Se3", "space_group": "C2/m", "property": "optical response and colour of a metal", "method": {"name": "r²SCAN", "program": "dft", "known_error": "In our tests on 21 metals, its reflectance near 633 nm missed the measured one by 4 percentage points in the median, but by 19 to 28 in copper, TiN and AuAl₂, and in an earlier test by 38 in VN."}, "notes": ["The spectrum is that of independent particles, without local fields or spin–orbit coupling. The free electrons' damping isn't calculated, but taken as 0.1 eV. The transitions between bands are smeared by 0.1 eV, and their lifetimes, which would smooth peaks and dips, are left out.", "A reflectance is a flat surface's at normal incidence, and the colour is that of its mirror reflection in daylight. They and ε are means over polarisations. The film is free-standing and has that mean ε, and the sunlight is AM1.5G. The sphere is far smaller than the wavelength, and a value for a range is a mean over photon energy.", "The lowest plasmon is taken as the first energy at which ε₁ rises through zero with an ε₂ under 2, or under 5 if that zero is sharp. The strongest peak of energy loss can lie far higher. Over 8 eV ε₁ often grazes zero, so the plasmon can be many eV wide, and another zero could have counted. Its energy hasn't been tested against measurement."], "structure": {"cell": {"a": 16.773, "b": 3.811, "c": 7.715, "beta": 104.1}, "sites": [["Sc", "4i", 0.1625, 0, 0.0954], ["Sc", "4i", 0.1721, 0, 0.571], ["Sc", "4i", 0.4959, 0, 0.7585], ["Si", "2a", 0, 0, 0], ["P", "4i", 0.3329, 0, 0.6656], ["Se", "2c", 0, 0, 0.5], ["Se", "4i", 0.3326, 0, 0.1679]], "relaxed_in": "r²SCAN", "starting_structure": "a calculated one from the Alexandria database"}, "values": {"unscreened_plasma_energy_of_free_electrons_eV": 3.98, "least_unscreened_plasma_energy_over_polarisations_eV": 3.44, "polarisation_of_plasmon_and_onset": "in the direction in which the crystal conducts best", "lowest_plasmon_eV": 17.84, "interband_onset_eV": null, "reflectance_percent": {"450 nm": 32, "550 nm": 35, "633 nm": 37, "650 nm": 37}, "permittivity_at_633_nm": {"ε1": 5.7, "ε2": 10}, "interband_ε2": {"0.5 eV": 2.1, "0.75 eV": 2.4, "1 eV": 3.0, "1.25 eV": 6.8, "1.5 eV": 7.7, "2 eV": 9.9, "3 eV": 8.4, "5 eV": 8.9}, "colour_CIELAB": {"L*": 66, "a*": 1, "b*": 4, "C*": 4}, "sunlight_absorbed_by_an_opaque_piece_percent": 60, "daylight_through_a_10_nm_film_percent": 42, "width_of_hyperbolic_range_eV": 0.07, "absorption_of_a_small_sphere_in_water_um2_per_um3": {"400 to 700 nm": 15, "700 to 1350 nm": 9.7}, "mean_interband_ε2_from_800_to_2500_nm": 4.4}, "ground_state": {"method": "r²SCAN", "program": "dft", "energy_above_hull_meV_per_atom": 18, "magnetic_order": "none"}, "notes_on_the_results": {"notes": ["The free electrons' plasma energy is 3.98 eV (4.3 along b, 4.1 at 47° from a and 3.4 at 33° from c). The plasmon is given for light polarised in the direction in which the crystal conducts best. That polarisation's ε₁ first rises through zero at 1.16 eV, but with an ε₂ of 6.0 that is too damped to count as a plasmon. The lowest zero that is sharp, or has little loss, is the plasmon at 17.84 eV.", "Up to 8 eV, the mean ε₂ of the transitions between bands has local peaks of 10 at 1.9 eV, 8.9 at 3.8 eV and 8.8 at 5.1 eV. For light polarised in the direction in which the crystal conducts best, the ε₂ of the transitions between bands is already over 1 at 0.3 eV, the lowest energy that is looked at, so no onset is given. But it falls under 1 higher up. Counting only energies below 5 eV, it stays there longest from 0.35 eV, and that stretch ends at 0.57 eV. A clear window, in which it stays under 1 just above the plasmon, is looked for only where the plasmon lies under 5 eV.", "At 633 nm, depending on the polarisation, the reflectance runs from 35 to 38%, a contrast of 3 points.", "Between 0.5 and 5 eV, a small sphere of it in water absorbs with its most prominent peak at 1.00 eV, where its cross-section for each volume is 16 μm² per μm³ and ε is −3.2 + 3.4i for the polarisation that absorbs most. By 5 eV that cross-section has risen further, to 43. The sphere's plasmon needs ε₁ near −3.5 and a small ε₂.", "From 0.92 eV to 0.99 eV the crystal is hyperbolic: ε₁ is negative for one polarisation and positive for another, and in both larger in size than ε₂. The loss matters least at 0.96 eV, where ε is −5.4 + 3.3i at 41° from a and 5.0 + 2.9i at 27° from c. Its lower end is set by the positive ε₁, and just beyond it ε is 2.6 + 2.7i at 28° from c. Its upper end is set by the negative ε₁, and just beyond it ε is −3.2 + 3.4i at 41° from a."]}, "run_times": {"this_property": ["r²SCAN single point with independent-particle optics (12 atoms, 288 k-points, 144-point k-mesh for the optics, 165 bands, k·p interpolation between the k-points): 66 s on 16 vCPUs (AMD EPYC)."]}}